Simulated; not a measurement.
{"formula": "MnTa2Te4", "space_group": "C2/m", "property": "electric field gradients and quadrupole couplings", "method": {"name": "r²SCAN", "program": "dft", "known_error": "In our tests on 74 crystals, none a known magnet or with a U, 83 quadrupole couplings lay typically 10% from the measured ones, but small ones can be far off, and in four salts with nearly degenerate d orbitals Fe's Mössbauer splittings were mostly 1.6 to 3 times too large."}, "notes": ["The gradients are for atoms at rest. Vzz is the tensor's principal value of largest size. A coupling is the size of eQVzz/h, for the isotope's tabulated quadrupole moment Q (Stone, IAEA, INDC(NDS)-0833, 2021). A site's number counts its element's sites in the structure's order.", "Spin–orbit coupling is left out, which can move the gradients at and beside Ta and Te. In our tests it moved some heavy elements' by next to nothing, and Bi's in Bi₂Se₃ by over half.", "The gradients are those of the magnetic state, whose order, uneven filling of the orbitals or slight distortion can give a site a gradient or an asymmetry that the structure's symmetry forbids. Where it makes a site's atoms differ, the largest is given. An NQR line leaves out the hyperfine field of that order, which would split it.", "The remaining notes are on the crystal's structure and ground state.", "r²SCAN can give a metal moments that are too large, or that the real one lacks, and can choose the wrong order."], "caution": "Some of these results are doubtful; see the notes after them.", "structure": {"cell": {"a": 15.275, "b": 3.752, "c": 6.735, "beta": 115.69}, "sites": [["Mn", "2a", 0, 0, 0], ["Ta", "4i", 0.2541, 0, 0.3281], ["Te", "4i", 0.1031, 0, 0.4528], ["Te", "4i", 0.3552, 0, 0.02]], "relaxed_in": "r²SCAN", "starting_structure": "a calculated one from the Alexandria database"}, "values": {"sites": {"Mn": {"Vzz_1e21_V_per_m2": -2.25, "asymmetry": 0.75, "Vzz_axis": "at 33° to its shortest bond (to Te)", "isotope": "55Mn", "quadrupole_coupling_size_MHz": 17.9, "highest_NQR_line_MHz": 4.95}, "Ta": {"Vzz_1e21_V_per_m2": -6.8, "asymmetry": 0.37, "isotope": "181Ta", "quadrupole_coupling_size_MHz": 521, "highest_NQR_line_MHz": 110}, "Te1": {"Vzz_1e21_V_per_m2": 4.5, "asymmetry": 0.38}, "Te2": {"Vzz_1e21_V_per_m2": -3.22, "asymmetry": 0.63}}}, "ground_state": {"method": "r²SCAN", "program": "dft", "energy_above_hull_meV_per_atom": 52, "magnetic_order": "antiferromagnetic"}, "notes_on_the_results": {"notes": ["By Löwdin's projections, Mn's d orbitals hold 5.45 electrons, and dxy + dx²−y² − (dxz + dyz)/2 − dz² is −0.04, with z along the axis of Vzz. These counts move charge from anions to cations, so they compare only between sites with like neighbours, and to about 0.03 electron. A positive imbalance makes Vzz more positive, but uneven p orbitals, which aren't counted, often outweigh it.", "At Ta, Te1 and Te2, a coarser mesh of k-points may change the gradient by up to a quarter, or by 0.04 × 10²¹ V/m² where it is small."]}, "run_times": {"this_property": ["r²SCAN single point with electric field gradients, 2 runs (14 atoms, spin-polarised): 75 s (300 k-points) and 95 s (735 k-points) on 16 vCPUs (Intel Xeon).", "r²SCAN single point (14 atoms, 320 k-points, spin-polarised): 58 s on 16 vCPUs (Intel Xeon).", "Together these used 61 vCPU-minutes."]}}